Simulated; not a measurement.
{"material": "Al₀.₃₇₅Ga₀.₆₂₅P₀.₀₆₂₅Sb₀.₉₃₇₅/CdSe on InAs(110)", "family": "junctions between semiconductors of different families", "design": {"substrate": "InAs", "face": "110", "first": "Al0.375Ga0.625P0.0625Sb0.9375", "second": "CdSe"}, "junction": "Al₀.₃₇₅Ga₀.₆₂₅P₀.₀₆₂₅Sb₀.₉₃₇₅/CdSe on InAs(110)", "substrate": "InAs", "face": "110", "method": "VASP. Each layer is strained to the substrate's lattice and relaxed in r²SCAN+rVV10. Its band edges are HSE06's, plus the shift that spin–orbit coupling gives the valence edge in r²SCAN. A superlattice of the two, relaxed in r²SCAN, lines them up. An alloy's conduction edge is the centre of its lowest unfolded valley. Its valence edge comes from the centre of its cell's three top levels, split again by the standard three-band formula, with its parents' calculated splitting under this strain and the cell's own strength of spin–orbit coupling.", "check_against_measurements": {"summary": "Against 14 measured junctions between families, the barrier for holes missed by 0.38 eV on average and by up to 0.75. Ten have germanium or its tin alloy as one side, six of them from one laboratory, and all ten steps came out too large in size. Only two join a III–V to a II–VI, and both came out about 0.2 eV too small. The other two, with silicon and copper chloride, came out 0.6 eV too small, and silicon-rich layers were left out of these rules after that was seen. Ten were measured on (001), where the offset depends on the interface's make-up, and all were calculated on (110). Barriers for electrons missed by 0.34 on average, their changes were no better than predicting none, and the gaps weren't scored.", "properties": {"barrier for holes": {"bar": "missed, with values 0.38 eV off on average against a bar of 0.34, though its error in a change is 0.17 where predicting no change has 0.49", "least_change_taken_as_resolved": "0.65 eV"}}, "failed": {"barrier for electrons": "an error in a change of 0.34 eV, against a bar of 0.17 and 0.33 for predicting no change"}}, "limits": "The atoms are at rest and the interfaces abrupt. Each layer is taken as coherent and uniform, whether or not it could be grown so. This method's gaps are mostly too small, by up to about 0.3 eV in cubic III–V compounds, 0.5 in cubic II–VI ones and 0.9 in ZnO, so it can close a narrow gap that is really open. Real interfaces between families mix and dope each other, which is left out. Against the centre of the top levels in cells of 256 atoms, in r²SCAN without spin–orbit coupling, an alloy's valence edge was mostly within 0.04 eV, but up to 0.12 too low in alloys of very unlike anions, whose highest, partly localised level lay up to 0.18 above it. The small cell also mixes the valleys, so the conduction edge can lie 0.3 eV above the cell's lowest level, and is then uncertain by about 0.1.", "definition": "A barrier is the step in energy that a carrier meets in passing from the first layer into the second, as the mean of the superlattice's two interfaces. For electrons it is the second layer's conduction edge less the first's, and for holes the first layer's valence edge less the second's.", "barriers_eV": {"HSE06": {"electrons": -1.012, "holes": 1.227}, "HSE06 with spin–orbit coupling": {"electrons": -1.012, "holes": 1.32}}, "alignment_as_calculated": "of type II, with electrons in the second layer and holes in the first, whose edges lie 0.06 eV apart (within the method's error of touching)", "first_layer": {"material": "Al0.375Ga0.625P0.0625Sb0.9375", "cell": "one special quasirandom structure of 32 atoms", "unstrained_a_by_Vegards_law_A": 6.087, "mean_strain_in_plane_percent": -0.02, "strain_along_growth_axis_percent": 0.07, "mean_tensile_stress_in_plane_GPa": -0.0, "mean_bond_lengths_A": {"Al–P": 2.433, "Al–Sb": 2.658, "Ga–P": 2.444, "Ga–Sb": 2.645}, "band_gap_eV": {"HSE06": 1.28, "HSE06 with spin–orbit coupling": 1.073}, "HSE06_valleys_above_conduction_edge_eV": {"Γ": [0.0], "L": [0.05, 0.04, 0.04, 0.07], "Δ": [0.23, 0.23, 0.19], "X": [0.31, 0.31, 0.27]}, "splitting_of_top_two_valence_bands_from_its_parents_under_this_strain_eV": 0.001, "small_cells_own_highest_level_above_the_valence_edge_eV": 0.006, "structure_before_relaxing": {"cell_A": [[8.607, 0.0, 0.0], [0.0, 12.172, 0.0], [0.0, 0.0, 8.609]], "symbols": ["Al", "Sb", "Al", "Sb", "Al", "Sb", "Ga", "Sb", "Al", "Sb", "Ga", "Sb", "Ga", "Sb", "Ga", "Sb", "Al", "Sb", "Al", "Sb", "Ga", "Sb", "Ga", "P", "Ga", "Sb", "Ga", "Sb", "Ga", "Sb", "Ga", "Sb"], "positions_A": [[0.0, 0.0, 1.076], [0.0, 1.522, 3.228], [2.152, 3.043, 3.228], [2.152, 4.564, 1.076], [0.0, 0.0, 5.381], [0.0, 1.522, 7.533], [2.152, 3.043, 7.533], [2.152, 4.564, 5.381], [0.0, 6.086, 1.076], [0.0, 7.608, 3.228], [2.152, 9.129, 3.228], [2.152, 10.65, 1.076], [0.0, 6.086, 5.381], [0.0, 7.608, 7.533], [2.152, 9.129, 7.533], [2.152, 10.65, 5.381], [4.303, 0.0, 1.076], [4.303, 1.522, 3.228], [6.455, 3.043, 3.228], [6.455, 4.564, 1.076], [4.303, 0.0, 5.381], [4.303, 1.522, 7.533], [6.455, 3.043, 7.533], [6.455, 4.564, 5.381], [4.303, 6.086, 1.076], [4.303, 7.608, 3.228], [6.455, 9.129, 3.228], [6.455, 10.65, 1.076], [4.303, 6.086, 5.381], [4.303, 7.608, 7.533], [6.455, 9.129, 7.533], [6.455, 10.65, 5.381]]}, "structure_after_relaxing": {"cell_A": [[8.607, 0.0, 0.0], [0.0, 12.172, 0.0], [0.0, 0.0, 8.614]], "symbols": ["Al", "Sb", "Al", "Sb", "Al", "Sb", "Ga", "Sb", "Al", "Sb", "Ga", "Sb", "Ga", "Sb", "Ga", "Sb", "Al", "Sb", "Al", "Sb", "Ga", "Sb", "Ga", "P", "Ga", "Sb", "Ga", "Sb", "Ga", "Sb", "Ga", "Sb"], "positions_A": [[-0.02, 0.032, 1.072], [-0.036, 1.567, 3.25], [2.158, 3.043, 3.24], [2.161, 4.566, 1.068], [0.001, 0.004, 5.383], [-0.024, 1.579, 7.512], [2.159, 3.055, 7.521], [2.151, 4.586, 5.388], [-0.01, 6.089, 1.069], [-0.028, 7.571, 3.265], [2.158, 9.08, 3.259], [2.152, 10.626, 1.074], [-0.148, 5.979, 5.391], [-0.028, 7.58, 7.501], [2.159, 9.082, 7.506], [2.162, 10.642, 5.384], [4.325, 0.029, 1.077], [4.339, 1.553, 3.267], [6.45, 3.183, 3.4], [6.442, 4.554, 1.072], [4.303, -0.003, 5.39], [4.33, 1.564, 7.504], [6.449, 3.168, 7.388], [6.455, 4.576, 5.394], [4.311, 6.088, 1.073], [4.33, 7.558, 3.256], [6.449, 9.119, 3.232], [6.456, 10.633, 1.071], [4.451, 5.975, 5.392], [4.33, 7.565, 7.514], [6.448, 9.121, 7.529], [6.446, 10.644, 5.383]]}}, "second_layer": {"material": "CdSe", "cell": "four atoms", "unstrained_a_by_Vegards_law_A": 6.115, "mean_strain_in_plane_percent": -0.47, "strain_along_growth_axis_percent": 0.54, "mean_tensile_stress_in_plane_GPa": -0.4, "mean_bond_lengths_A": {"Cd–Se": 2.644}, "band_gap_eV": {"HSE06": 1.495, "HSE06 with spin–orbit coupling": 1.382}, "HSE06_valleys_above_conduction_edge_eV": {"Γ": [-0.0], "L": [1.88, 1.88, 1.82, 1.82], "X": [2.46, 2.46, 2.44], "Δ": [2.57, 2.57, 2.55]}, "r2SCAN_splitting_of_top_two_valence_bands_eV": 0.028, "structure_before_relaxing": {"cell_A": [[4.303, 0.0, 0.0], [0.0, 6.086, 0.0], [0.0, 0.0, 4.336]], "symbols": ["Cd", "Se", "Cd", "Se"], "positions_A": [[0.0, 0.0, 1.084], [0.0, 1.522, 3.252], [2.152, 3.043, 3.252], [2.152, 4.564, 1.084]]}, "structure_after_relaxing": {"cell_A": [[4.303, 0.0, 0.0], [0.0, 6.086, 0.0], [0.0, 0.0, 4.347]], "symbols": ["Cd", "Se", "Cd", "Se"], "positions_A": [[0.0, 0.007, 1.087], [-0.0, 1.515, 3.26], [2.152, 3.05, 3.26], [2.152, 4.558, 1.087]]}}, "superlattice_before_relaxing": {"cell_A": [[8.607, 0.0, 0.0], [0.0, 12.172, 0.0], [0.0, 0.0, 34.618]], "symbols": ["Al", "Sb", "Al", "Sb", "Al", "Sb", "Ga", "Sb", "Al", "Sb", "Ga", "Sb", "Ga", "Sb", "Ga", "Sb", "Al", "Sb", "Al", "Sb", "Ga", "Sb", "Ga", "P", "Ga", "Sb", "Ga", "Sb", "Ga", "Sb", "Ga", "Sb", "Al", "Sb", "Al", "Sb", "Al", "Sb", "Ga", "Sb", "Al", "Sb", "Ga", "Sb", "Ga", "Sb", "Ga", "Sb", "Al", "Sb", "Al", "Sb", "Ga", "Sb", "Ga", "P", "Ga", "Sb", "Ga", "Sb", "Ga", "Sb", "Ga", "Sb", "Cd", "Se", "Cd", "Se", "Cd", "Se", "Cd", "Se", "Cd", "Se", "Cd", "Se", "Cd", "Se", "Cd", "Se", "Cd", "Se", "Cd", "Se", "Cd", "Se", "Cd", "Se", "Cd", "Se", "Cd", "Se", "Cd", "Se", "Cd", "Se", "Cd", "Se", "Cd", "Se", "Cd", "Se", "Cd", "Se", "Cd", "Se", "Cd", "Se", "Cd", "Se", "Cd", "Se", "Cd", "Se", "Cd", "Se", "Cd", "Se", "Cd", "Se", "Cd", "Se", "Cd", "Se", "Cd", "Se", "Cd", "Se"], "positions_A": [[8.587, 0.032, 1.072], [8.571, 1.567, 3.25], [2.158, 3.043, 3.24], [2.161, 4.566, 1.068], [0.001, 0.004, 5.383], [8.582, 1.579, 7.512], [2.159, 3.055, 7.521], [2.151, 4.586, 5.388], [8.597, 6.089, 1.069], [8.579, 7.571, 3.265], [2.158, 9.08, 3.259], [2.152, 10.626, 1.074], [8.459, 5.979, 5.391], [8.579, 7.58, 7.501], [2.159, 9.082, 7.506], [2.162, 10.642, 5.384], [4.325, 0.029, 1.077], [4.339, 1.553, 3.267], [6.45, 3.183, 3.4], [6.442, 4.554, 1.072], [4.303, 12.169, 5.39], [4.33, 1.564, 7.504], [6.449, 3.168, 7.388], [6.455, 4.576, 5.394], [4.311, 6.088, 1.073], [4.33, 7.558, 3.256], [6.449, 9.119, 3.232], [6.456, 10.633, 1.071], [4.451, 5.975, 5.392], [4.33, 7.565, 7.514], [6.448, 9.121, 7.529], [6.446, 10.644, 5.383], [8.587, 0.032, 9.686], [8.571, 1.567, 11.865], [2.158, 3.043, 11.854], [2.161, 4.566, 9.682], [0.001, 0.004, 13.997], [8.582, 1.579, 16.126], [2.159, 3.055, 16.136], [2.151, 4.586, 14.002], [8.597, 6.089, 9.684], [8.579, 7.571, 11.879], [2.158, 9.08, 11.874], [2.152, 10.626, 9.689], [8.459, 5.979, 14.005], [8.579, 7.58, 16.116], [2.159, 9.082, 16.121], [2.162, 10.642, 13.999], [4.325, 0.029, 9.691], [4.339, 1.553, 11.881], [6.45, 3.183, 12.014], [6.442, 4.554, 9.686], [4.303, 12.169, 14.004], [4.33, 1.564, 16.118], [6.449, 3.168, 16.003], [6.455, 4.576, 14.008], [4.311, 6.088, 9.688], [4.33, 7.558, 11.87], [6.449, 9.119, 11.846], [6.456, 10.633, 9.686], [4.451, 5.975, 14.006], [4.33, 7.565, 16.128], [6.448, 9.121, 16.143], [6.446, 10.644, 13.997], [8.607, 0.007, 18.315], [8.607, 1.515, 20.489], [2.152, 3.05, 20.489], [2.152, 4.558, 18.315], [8.607, 0.007, 22.663], [8.607, 1.515, 24.836], [2.152, 3.05, 24.836], [2.152, 4.558, 22.663], [8.607, 0.007, 27.01], [8.607, 1.515, 29.183], [2.152, 3.05, 29.183], [2.152, 4.558, 27.01], [8.607, 0.007, 31.357], [8.607, 1.515, 33.531], [2.152, 3.05, 33.531], [2.152, 4.558, 31.357], [8.607, 6.093, 18.315], [8.607, 7.601, 20.489], [2.152, 9.136, 20.489], [2.152, 10.644, 18.315], [8.607, 6.093, 22.663], [8.607, 7.601, 24.836], [2.152, 9.136, 24.836], [2.152, 10.644, 22.663], [8.607, 6.093, 27.01], [8.607, 7.601, 29.183], [2.152, 9.136, 29.183], [2.152, 10.644, 27.01], [8.607, 6.093, 31.357], [8.607, 7.601, 33.531], [2.152, 9.136, 33.531], [2.152, 10.644, 31.357], [4.303, 0.007, 18.315], [4.303, 1.515, 20.489], [6.455, 3.05, 20.489], [6.455, 4.558, 18.315], [4.303, 0.007, 22.663], [4.303, 1.515, 24.836], [6.455, 3.05, 24.836], [6.455, 4.558, 22.663], [4.303, 0.007, 27.01], [4.303, 1.515, 29.183], [6.455, 3.05, 29.183], [6.455, 4.558, 27.01], [4.303, 0.007, 31.357], [4.303, 1.515, 33.531], [6.455, 3.05, 33.531], [6.455, 4.558, 31.357], [4.303, 6.093, 18.315], [4.303, 7.601, 20.489], [6.455, 9.136, 20.489], [6.455, 10.644, 18.315], [4.303, 6.093, 22.663], [4.303, 7.601, 24.836], [6.455, 9.136, 24.836], [6.455, 10.644, 22.663], [4.303, 6.093, 27.01], [4.303, 7.601, 29.183], [6.455, 9.136, 29.183], [6.455, 10.644, 27.01], [4.303, 6.093, 31.357], [4.303, 7.601, 33.531], [6.455, 9.136, 33.531], [6.455, 10.644, 31.357]]}, "superlattice_after_relaxing": {"cell_A": [[8.607, 0.0, 0.0], [0.0, 12.172, 0.0], [0.0, 0.0, 34.618]], "symbols": ["Al", "Sb", "Al", "Sb", "Al", "Sb", "Ga", "Sb", "Al", "Sb", "Ga", "Sb", "Ga", "Sb", "Ga", "Sb", "Al", "Sb", "Al", "Sb", "Ga", "Sb", "Ga", "P", "Ga", "Sb", "Ga", "Sb", "Ga", "Sb", "Ga", "Sb", "Al", "Sb", "Al", "Sb", "Al", "Sb", "Ga", "Sb", "Al", "Sb", "Ga", "Sb", "Ga", "Sb", "Ga", "Sb", "Al", "Sb", "Al", "Sb", "Ga", "Sb", "Ga", "P", "Ga", "Sb", "Ga", "Sb", "Ga", "Sb", "Ga", "Sb", "Cd", "Se", "Cd", "Se", "Cd", "Se", "Cd", "Se", "Cd", "Se", "Cd", "Se", "Cd", "Se", "Cd", "Se", "Cd", "Se", "Cd", "Se", "Cd", "Se", "Cd", "Se", "Cd", "Se", "Cd", "Se", "Cd", "Se", "Cd", "Se", "Cd", "Se", "Cd", "Se", "Cd", "Se", "Cd", "Se", "Cd", "Se", "Cd", "Se", "Cd", "Se", "Cd", "Se", "Cd", "Se", "Cd", "Se", "Cd", "Se", "Cd", "Se", "Cd", "Se", "Cd", "Se", "Cd", "Se", "Cd", "Se"], "positions_A": [[8.593, 0.16, 1.061], [8.564, 1.768, 3.204], [2.152, 3.244, 3.269], [2.143, 4.737, 1.09], [0.001, 0.206, 5.35], [8.583, 1.77, 7.494], [2.159, 3.248, 7.555], [2.15, 4.775, 5.419], [8.6, 6.264, 1.012], [8.575, 7.76, 3.221], [2.148, 9.266, 3.323], [2.152, 10.807, 1.172], [8.459, 6.169, 5.363], [8.578, 7.776, 7.481], [2.156, 9.281, 7.539], [2.159, 10.842, 5.425], [4.317, 0.161, 1.073], [4.343, 1.763, 3.224], [6.453, 3.39, 3.473], [6.459, 4.732, 1.175], [4.302, 12.37, 5.353], [4.328, 1.756, 7.487], [6.449, 3.362, 7.423], [6.454, 4.773, 5.445], [4.304, 6.215, 1.084], [4.331, 7.763, 3.231], [6.454, 9.327, 3.267], [6.454, 10.799, 1.097], [4.448, 6.167, 5.369], [4.328, 7.763, 7.497], [6.447, 9.319, 7.56], [6.447, 10.844, 5.415], [8.588, 0.225, 9.67], [8.574, 1.759, 11.846], [2.157, 3.238, 11.898], [2.16, 4.761, 9.717], [0.004, 0.208, 13.983], [8.579, 1.735, 16.125], [2.156, 3.18, 16.137], [2.152, 4.788, 14.052], [8.597, 6.285, 9.666], [8.579, 7.764, 11.863], [2.156, 9.273, 11.903], [2.151, 10.821, 9.718], [8.455, 6.179, 13.989], [8.573, 7.706, 16.132], [2.157, 9.173, 16.078], [2.161, 10.838, 14.032], [4.323, 0.221, 9.674], [4.337, 1.745, 11.86], [6.45, 3.369, 12.023], [6.443, 4.753, 9.709], [4.302, 12.372, 13.986], [4.334, 1.722, 16.117], [6.453, 3.29, 15.941], [6.456, 4.768, 14.011], [4.309, 6.284, 9.669], [4.33, 7.753, 11.853], [6.449, 9.315, 11.89], [6.456, 10.829, 9.72], [4.457, 6.175, 13.984], [4.339, 7.699, 16.131], [6.452, 9.244, 16.15], [6.449, 10.845, 14.048], [8.599, -0.07, 18.228], [8.606, 1.302, 20.505], [2.152, 2.828, 20.458], [2.154, 4.401, 18.299], [8.606, -0.192, 22.687], [8.605, 1.319, 24.852], [2.153, 2.852, 24.806], [2.153, 4.351, 22.629], [8.607, -0.19, 27.027], [8.605, 1.311, 29.21], [2.152, 2.843, 29.141], [2.153, 4.358, 26.983], [8.608, -0.217, 31.373], [8.611, 1.354, 33.559], [2.157, 2.977, 33.598], [2.155, 4.341, 31.319], [8.606, 5.99, 18.286], [8.616, 7.41, 20.526], [2.151, 8.959, 20.416], [2.153, 10.481, 18.206], [8.605, 5.887, 22.686], [8.608, 7.398, 24.852], [2.153, 8.939, 24.796], [2.152, 10.445, 22.618], [8.605, 5.893, 27.028], [8.606, 7.388, 29.213], [2.154, 8.926, 29.152], [2.152, 10.44, 26.985], [8.604, 5.858, 31.377], [8.612, 7.472, 33.53], [2.171, 9.091, 33.635], [2.152, 10.43, 31.332], [4.313, -0.073, 18.228], [4.306, 1.303, 20.504], [6.456, 2.837, 20.376], [6.452, 4.409, 18.188], [4.306, -0.192, 22.685], [4.308, 1.318, 24.851], [6.456, 2.864, 24.782], [6.456, 4.342, 22.58], [4.305, -0.19, 27.026], [4.306, 1.311, 29.21], [6.455, 2.856, 29.167], [6.456, 4.349, 26.984], [4.303, -0.217, 31.372], [4.3, 1.347, 33.564], [6.45, 2.969, 33.671], [6.451, 4.329, 31.372], [4.305, 5.992, 18.291], [4.296, 7.414, 20.528], [6.457, 8.925, 20.459], [6.457, 10.491, 18.288], [4.307, 5.887, 22.686], [4.305, 7.397, 24.853], [6.456, 8.936, 24.808], [6.456, 10.442, 22.635], [4.307, 5.893, 27.029], [4.305, 7.386, 29.215], [6.454, 8.925, 29.145], [6.456, 10.442, 26.986], [4.305, 5.875, 31.395], [4.296, 7.452, 33.556], [6.434, 9.057, 33.592], [6.456, 10.433, 31.317]]}, "run_times": ["r²SCAN+rVV10 relaxation of a strained layer in VASP, 2 runs (4 to 32 atoms): 111 to 1,566 s each on 16 vCPUs (AMD EPYC, Intel Xeon).", "r²SCAN and HSE06 levels of a strained layer in VASP, 2 runs (4 to 32 atoms): 112 to 2,175 s each on 16 vCPUs (AMD EPYC, Intel Xeon).", "r²SCAN levels of a strained layer, without and with spin–orbit coupling, in VASP, 2 runs (4 to 32 atoms): 41 to 653 s each on 16 vCPUs (AMD EPYC, Intel Xeon).", "r²SCAN relaxation of the superlattice in VASP (128 atoms): 3,405 s on 60 vCPUs (Intel Xeon)."]}